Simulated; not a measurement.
{"formula": "Li4PdP2S8", "space_group": "P-1", "property": "orbital make-up of the electronic states", "method": {"name": "r²SCAN, with Löwdin's projections of the states", "program": "our DFT code", "known_error": "In our tests on 61 crystals, our DFT code and VASP agreed within 0.05 eV on a centre and 1 point on a share nine times in ten, but another choice of orbitals often changes a share by 10 to 60% of itself, and typically moves a centre by 0.1 eV, or by 0.3 for an early metal's d and 0.7 for a metal's p."}, "notes": ["Our DFT code projects the states on free atoms' orbitals, made orthogonal by Löwdin's method, and our own script averages over energy, so counts and shares are approximate.", "A shell's centre is the mean energy of the middle 80% of its filled states, over all its element's atoms, and its marks are the means around their 10% and 90% points. Its count includes its share of the bonds, so a formally empty shell has one too.", "Energies are from the valence-band top, and states are counted down to −12 eV, or −17 for P 3p and S 3p. A shell may have gaps between its marks, so its centre is a mean and needn't be a level. Weight in a distant band can pull a mark far out, and the centre too.", "The shares of the highest filled and the lowest empty state are means over any states that are degenerate with them. Those within 0.3 eV can differ, since a flatter band nearby can outweigh that state.", "The rest of the states lies in shells that aren't named, such as most elements' outer s, or in no orbital, as between the atoms. Most metals' empty p shells aren't projected on, so their neighbours' counts and shares take in part of that weight.", "The remaining notes are on the crystal's structure and ground state.", "The gap in r²SCAN is typically 20 to 30% too narrow, by our tests."], "structure": {"cell": {"a": 6.914, "b": 6.657, "c": 6.867, "alpha": 87.32, "beta": 83.97, "gamma": 84.15}, "sites": [["Li", "2i", 0.1845, 0.4258, 0.133], ["Li", "2i", 0.3052, 0.8613, 0.5458], ["Pd", "1a", 0, 0, 0], ["P", "2i", 0.1875, 0.3019, 0.6895], ["S", "2i", 0.0938, 0.7939, 0.2685], ["S", "2i", 0.1741, 0.5898, 0.7769], ["S", "2i", 0.307, 0.1102, 0.9013], ["S", "2i", 0.3325, 0.2391, 0.4261]], "relaxed_in": "r²SCAN", "starting_structure": "a calculated one from the Open Quantum Materials Database"}, "values": {"filled_shells": {"Pd 4d": {"electrons_per_atom": 8.9, "centre_eV": -2.14, "lower_mark_eV": -4.7, "upper_mark_eV": -0.4}, "P 3p": {"electrons_per_atom": 2.8, "centre_eV": null, "lower_mark_eV": null, "upper_mark_eV": -4.1}, "S 3p": {"electrons_per_atom": 4.7, "centre_eV": -2.6, "lower_mark_eV": -5.8, "upper_mark_eV": -0.7}}, "shares_within_0.3_eV_of_the_valence_band_top_percent": {"S 3p": 71, "Pd 4d": 27, "the rest": 2}, "shares_within_0.3_eV_of_the_conduction_band_bottom_percent": {"S 3p": 53, "Pd 4d": 32, "P 3p": 3, "the rest": 12}, "shares_of_the_highest_filled_state_percent": {"S 3p": 75, "Pd 4d": 23, "the rest": 1}, "shares_of_the_lowest_empty_state_percent": {"S 3p": 50, "Pd 4d": 31, "P 3p": 3, "the rest": 15}}, "ground_state": {"method": "r²SCAN", "program": "our DFT code", "energy_above_hull_meV_per_atom": 24, "magnetic_order": "none"}, "notes_on_the_results": {"notes": ["Part of P 3p lies far down, among the s bands, which pull its lower mark down to −13.1 eV, and can pull its centre too, which comes out at −7.85 eV, so neither is given as a value."]}, "run_times": {"this_property": ["Our DFT code, r²SCAN single point with density of states (15 atoms, 4×4×4 k-mesh, 576-point k-mesh for the density of states): 58 s on 16 vCPUs (Intel Xeon)."]}}